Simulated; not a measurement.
{"formula": "CsAgSnBr4", "space_group": "P2_1/m", "property": "relaxed structure and formation energy", "method": {"name": "r²SCAN+rVV10", "program": "dft"}, "notes": ["The values with spin–orbit coupling rest on a further run, with no atom moved. All the others leave it out.", "The hull is built from a list of measured and predicted phases of these elements, in the same method. Most of those were relaxed by a learned potential and then loosely by DFT, which in a few left the potential's cell as it was.", "In our tests the cohesive energies of 22 transition metals missed by 0.4 eV per atom on average, and a compound carries its elements' errors in proportion.", "A label such as Br1 counts that element's sites, in the structure's order.", "The formation energy is relative to bcc Cs, fcc Ag, grey Sn and solid Br₂.", "Our list of phases has no other structure of this formula, so none was compared.", "r²SCAN+rVV10 puts Cu's and Ag's filled d levels too high, so such a compound's gap is typically 1 to 2 eV too narrow, and can close."], "values": {"formation_energy_eV_per_atom": -1.058, "energy_above_hull_meV_per_atom": 59, "cohesive_energy_eV_per_atom": 2.96, "band_gap_eV": 2.78, "gap_is_direct": false, "least_direct_gap_eV": 2.87, "density_g_per_cm3": 4.77, "volume_Å3_per_atom": 33.79, "magnetic_order": "none", "formation_energy_with_spin_orbit_eV_per_atom": -1.051, "band_gap_with_spin_orbit_eV": 2.73, "least_direct_gap_with_spin_orbit_eV": 2.82, "dimensions_of_bonding": 3, "is_polar": false, "nearest_neighbours_Å": {"Ag–Br": 2.53, "Sn–Br": 2.68, "Cs–Br": 3.55}, "neighbours": {"Cs": "11 Br at 3.55 to 4.22 Å", "Ag": "4 Br (1 at 2.53, 1 at 2.62 and 2 at 2.86 Å) and 1 Sn at 3.44 Å [AgBr₄, with angles of 85, 95, 103 and 156°]", "Sn": "4 Br (2 at 2.68, 1 at 2.82 and 1 at 3.42 Å) and 1 Ag at 3.44 Å [SnBr₄, all to one side, with angles of 79, 86, 92 and 168°; 2 more Br at 3.71 Å]", "Br1": "1 Ag at 2.62 Å, 2 Sn at 2.82 and 3.42 Å and 1 Cs at 3.57 Å", "Br2": "1 Ag at 2.53 Å and 4 Cs (1 at 3.55, 1 at 3.56 and 2 at 3.77 Å)", "Br3": "1 Sn at 2.68 Å, 1 Ag at 2.86 Å (Sn–Br–Ag 105°) and 3 Cs (1 at 3.98, 1 at 3.99 and 1 at 4.22 Å)"}, "lowest_mixture_of_other_formulas": [{"formula": "Cs2SnBr6", "space_group": "Fm-3m", "share_of_atoms": 0.429, "formation_energy_eV_per_atom": -1.459, "structure_is_from": "the Materials Project"}, {"formula": "CsSn2Br5", "space_group": "I4/mcm", "share_of_atoms": 0.381, "formation_energy_eV_per_atom": -1.18, "structure_is_from": "the Materials Project"}, {"formula": "AgBr", "space_group": "Fm-3m", "share_of_atoms": 0.095, "formation_energy_eV_per_atom": -0.436, "structure_is_from": "the Materials Project"}, {"formula": "Ag", "share_of_atoms": 0.095}], "energy_above_that_mixture_meV_per_atom": 59}, "structure": {"cell": {"a": 6.209, "b": 7.537, "c": 10.22, "beta": 98.43}, "sites": [["Cs", "2e", 0.2285, 0.25, 0.4237], ["Ag", "2e", 0.0216, 0.25, 0.8131], ["Sn", "2e", 0.6633, 0.25, 0.0404], ["Br", "2e", 0.122, 0.25, 0.0713], ["Br", "2e", 0.7688, 0.25, 0.5945], ["Br", "4f", 0.3428, 0.5064, 0.769]], "relaxed_in": "r²SCAN+rVV10", "before_relaxation": {"source": "a calculated one from the Alexandria database", "space_group": "P2_1/m", "cell": {"a": 7.029, "b": 7.793, "c": 10.485, "beta": 109.18}, "sites": [["Cs", "2e", 0.2014, 0.25, 0.4567], ["Ag", "2e", 0.0302, 0.25, 0.824], ["Sn", "2e", 0.691, 0.25, 0.0098], ["Br", "2e", 0.1132, 0.25, 0.0898], ["Br", "2e", 0.7588, 0.25, 0.5883], ["Br", "4f", 0.3131, 0.5073, 0.7998]]}}, "notes_on_the_results": {"notes": ["DFT reaches this structure both by itself and after a learned potential has taken the relaxation's first steps. No distortion of lower symmetry was looked for, except any that an order of spins or orbitals brings, so the crystal may be unstable against one.", "Through its 4 Br, Ag shares corners with 4 Sn. Through its 4 Br, Sn shares corners with 4 Ag and 2 Sn (Sn–Br–Sn 168°). That count leaves out Cs.", "No moments survive from a start with parallel spins.", "The band gap is indirect, from a point near k = (0.18, 0.15, 0.4) to a point near k = (0.51, 0, −0.39). The least direct gap lies at a point near k = (0.51, 0.08, −0.39). Here k is in the reciprocal axes of the conventional cell."], "on_the_method": {"known_error": "On compounds with a large volume per atom in our tests, it missed measured formation enthalpies by 0.06 eV per atom and volumes by 1.7% on average. Its competing phases and elements may have used any of our builds. Put on one zero, their energies agreed within 0.13 meV per atom in nine of ten, but about one magnetic run in fifty ended in another state."}}, "run_times": {"relaxation_and_ground_state": ["The learned potential PET-MAD, first guess at the structure, which DFT may not use (14 atoms): 17 s on 4 vCPUs (AMD EPYC).", "r²SCAN+rVV10 single point, 3 runs (14 atoms): from 8 s (24 k-points, spin-polarised) to 11 s (90 k-points) on 16 vCPUs (Intel Xeon), summing to 28 s.", "r²SCAN+rVV10 single point (14 atoms, 18 k-points): 11 s on 4 vCPUs (Intel Xeon).", "r²SCAN+rVV10 relaxation, 5 runs (14 atoms): from 5 s (18 k-points, 2 steps) to 26 s (24 k-points, 8 steps) on 16 vCPUs (Intel Xeon), summing to 71 s.", "r²SCAN+rVV10 single point with band energies, 3 runs (14 atoms, 24 k-points): from 13 s (bands at 34 k-points) to 30 s (bands at 75 k-points) on 16 vCPUs (Intel Xeon), summing to 56 s.", "r²SCAN+rVV10+SOC single point with band energies (14 atoms, 18 k-points, bands at 15 k-points): 17 s on 16 vCPUs (Intel Xeon).", "Together these used 48 vCPU-minutes."]}}